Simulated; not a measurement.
{"series": "on hydroxylated α-Al₂O₃(0001), with 15.3 bridging OH per nm²: AlMe₂L binds at O–H and loses L as HL", "what_changes": "the ligand L", "about": "These values are gathered from the members' own records, and the series may have further members that aren't given here. A pair of members is compared in the methods that have both. The methods disagree on it if two put it in opposite orders, each by more than any stated margin, and it's otherwise too close to tell if one is within that margin. Signs are counted likewise. A percentage is null where the mean size is within the margin. Agreement between methods doesn't show that they're right.", "quantities": [{"quantity": "the barrier from the lowest earlier minimum on the surface to the saddle, in eV", "methods_and_checks": ["Plane-wave PAW DFT on slabs in VASP 6.6.1, with no zero-point terms. A learned potential proposed the structures, r²SCAN+rVV10 converged them, and any other method is a single point on those. This sort of step missed our check against measurements. Against 4 measured apparent activation energies, of silanes with silica's OH and of water with Al–CH₃, with zero-point terms added, r²SCAN+rVV10 was off by 0.27 eV on average (31% of their mean size), and too low in 2. On the same structures the error was 0.26 eV (30%) in HSE06-D3(BJ), 0.28 eV (33%) in rev-vdW-DF2, 0.48 eV (56%) in RPBE. Of 5 differences over 0.3 eV between those cases, r²SCAN+rVV10 had the right sign in 3, and was off by 0.45 eV (55%) on average. One reference was measured in supercritical CO₂, and one is our slope through two measured rates. No barrier of a metal precursor, or on a nitride, was checked. As a rough test of energies, one molecule's ligand exchanges in r²SCAN+rVV10 released this share of a whole cycle's measured heat, which includes the film's condensation: 72% for Al₂O₃. These checks, and any counts of repeated searches, are from calculations in our DFT code, another code. On our DFT code's structures for 81 cases, VASP's barriers and energies differed from that code's by a mean 0.016 eV in r²SCAN+rVV10 (1.4% of their mean size), by 0.009 eV or less in HSE06-D3(BJ) and RPBE (under 1%), and by 0.031 eV in rev-vdW-DF2 (3%). In the 38 quickest of 64 cases that were repeated whole, r²SCAN+rVV10's values differed by a median 0.013 eV (1%). But three of those searches ended with another path or site, and had values up to fourfold, or 1.5 eV, apart. RPBE has no dispersion term, so can put a state that dispersion binds, as it does a large adsorbed molecule, far too high. The methods' agreement is therefore also counted without it."], "members": [{"member": "Cl (monomer)", "note": "Its value was withheld."}, {"member": "H (monomer)", "note": "Its own record lists a doubt.", "r²SCAN+rVV10": 0.42, "HSE06-D3(BJ)": 0.47, "rev-vdW-DF2": 0.39, "RPBE": 0.43}, {"member": "OiPr (monomer)", "r²SCAN+rVV10": 0.59, "HSE06-D3(BJ)": 0.63, "rev-vdW-DF2": 0.54, "RPBE": 0.65}], "agreement": {"margin": 0.03, "all methods but RPBE": {"on_each_member's_sign": {"agree": 2, "disagree": 0}, "on_each_pair's_order": {"agree": 1, "disagree": 0}}, "all methods": {"on_each_member's_sign": {"agree": 2, "disagree": 0}, "on_each_pair's_order": {"agree": 1, "disagree": 0}}, "HSE06-D3(BJ) against r²SCAN+rVV10": {"on_each_member's_sign": {"agree": 2, "disagree": 0}, "on_each_pair's_order": {"agree": 1, "disagree": 0}, "mean_difference": 0.045, "mean_absolute_difference_as_percent_of_the_mean_size": 8.9, "mean_absolute_difference_in_changes_between_members_as_percent_of_their_mean_size": 5.9}, "rev-vdW-DF2 against r²SCAN+rVV10": {"on_each_member's_sign": {"agree": 2, "disagree": 0}, "on_each_pair's_order": {"agree": 1, "disagree": 0}, "mean_difference": -0.04, "mean_absolute_difference_as_percent_of_the_mean_size": 7.9, "mean_absolute_difference_in_changes_between_members_as_percent_of_their_mean_size": 11.8}, "RPBE against r²SCAN+rVV10": {"on_each_member's_sign": {"agree": 2, "disagree": 0}, "on_each_pair's_order": {"agree": 1, "disagree": 0}, "mean_difference": 0.035, "mean_absolute_difference_as_percent_of_the_mean_size": 6.9, "mean_absolute_difference_in_changes_between_members_as_percent_of_their_mean_size": 29.4}}}, {"quantity": "the largest rise on the whole way from the reactants to the products, any desorption included, in eV", "methods_and_checks": ["Plane-wave PAW DFT on slabs in VASP 6.6.1, with no zero-point terms. A learned potential proposed the structures, r²SCAN+rVV10 converged them, and any other method is a single point on those. This sort of step missed our check against measurements. Against 4 measured apparent activation energies, of silanes with silica's OH and of water with Al–CH₃, with zero-point terms added, r²SCAN+rVV10 was off by 0.27 eV on average (31% of their mean size), and too low in 2. On the same structures the error was 0.26 eV (30%) in HSE06-D3(BJ), 0.28 eV (33%) in rev-vdW-DF2, 0.48 eV (56%) in RPBE. Of 5 differences over 0.3 eV between those cases, r²SCAN+rVV10 had the right sign in 3, and was off by 0.45 eV (55%) on average. One reference was measured in supercritical CO₂, and one is our slope through two measured rates. No barrier of a metal precursor, or on a nitride, was checked. As a rough test of energies, one molecule's ligand exchanges in r²SCAN+rVV10 released this share of a whole cycle's measured heat, which includes the film's condensation: 72% for Al₂O₃. These checks, and any counts of repeated searches, are from calculations in our DFT code, another code. On our DFT code's structures for 81 cases, VASP's barriers and energies differed from that code's by a mean 0.016 eV in r²SCAN+rVV10 (1.4% of their mean size), by 0.009 eV or less in HSE06-D3(BJ) and RPBE (under 1%), and by 0.031 eV in rev-vdW-DF2 (3%). In the 38 quickest of 64 cases that were repeated whole, r²SCAN+rVV10's values differed by a median 0.013 eV (1%). But three of those searches ended with another path or site, and had values up to fourfold, or 1.5 eV, apart. RPBE has no dispersion term, so can put a state that dispersion binds, as it does a large adsorbed molecule, far too high. The methods' agreement is therefore also counted without it."], "members": [{"member": "Cl (monomer)", "note": "Its own record lists a doubt.", "r²SCAN+rVV10": 1.69, "HSE06-D3(BJ)": 1.67, "rev-vdW-DF2": 1.55, "RPBE": 1.32}, {"member": "H (monomer)", "note": "Its own record lists a doubt.", "r²SCAN+rVV10": 0.42, "HSE06-D3(BJ)": 0.47, "rev-vdW-DF2": 0.39, "RPBE": 0.43}, {"member": "OiPr (monomer)", "r²SCAN+rVV10": 1.62, "HSE06-D3(BJ)": 1.52, "rev-vdW-DF2": 1.5, "RPBE": 0.65}], "agreement": {"margin": 0.03, "all methods but RPBE": {"on_each_member's_sign": {"agree": 3, "disagree": 0}, "on_each_pair's_order": {"agree": 3, "disagree": 0}}, "all methods": {"on_each_member's_sign": {"agree": 3, "disagree": 0}, "on_each_pair's_order": {"agree": 3, "disagree": 0}}, "HSE06-D3(BJ) against r²SCAN+rVV10": {"on_each_member's_sign": {"agree": 3, "disagree": 0}, "on_each_pair's_order": {"agree": 3, "disagree": 0}, "mean_difference": -0.0233, "mean_absolute_difference_as_percent_of_the_mean_size": 4.6, "mean_absolute_difference_in_changes_between_members_as_percent_of_their_mean_size": 11.8}, "rev-vdW-DF2 against r²SCAN+rVV10": {"on_each_member's_sign": {"agree": 3, "disagree": 0}, "on_each_pair's_order": {"agree": 3, "disagree": 0}, "mean_difference": -0.0967, "mean_absolute_difference_as_percent_of_the_mean_size": 7.8, "mean_absolute_difference_in_changes_between_members_as_percent_of_their_mean_size": 8.7}, "RPBE against r²SCAN+rVV10": {"on_each_member's_sign": {"agree": 3, "disagree": 0}, "on_each_pair's_order": {"agree": 3, "disagree": 0}, "mean_difference": -0.443, "mean_absolute_difference_as_percent_of_the_mean_size": 36.2, "mean_absolute_difference_in_changes_between_members_as_percent_of_their_mean_size": 77.2}}}, {"quantity": "the saddle's energy from the gas, in eV", "methods_and_checks": ["Plane-wave PAW DFT on slabs in VASP 6.6.1, with no zero-point terms. A learned potential proposed the structures, r²SCAN+rVV10 converged them, and any other method is a single point on those. This sort of step missed our check against measurements. Against 4 measured apparent activation energies, of silanes with silica's OH and of water with Al–CH₃, with zero-point terms added, r²SCAN+rVV10 was off by 0.27 eV on average (31% of their mean size), and too low in 2. On the same structures the error was 0.26 eV (30%) in HSE06-D3(BJ), 0.28 eV (33%) in rev-vdW-DF2, 0.48 eV (56%) in RPBE. Of 5 differences over 0.3 eV between those cases, r²SCAN+rVV10 had the right sign in 3, and was off by 0.45 eV (55%) on average. One reference was measured in supercritical CO₂, and one is our slope through two measured rates. No barrier of a metal precursor, or on a nitride, was checked. As a rough test of energies, one molecule's ligand exchanges in r²SCAN+rVV10 released this share of a whole cycle's measured heat, which includes the film's condensation: 72% for Al₂O₃. These checks, and any counts of repeated searches, are from calculations in our DFT code, another code. On our DFT code's structures for 81 cases, VASP's barriers and energies differed from that code's by a mean 0.016 eV in r²SCAN+rVV10 (1.4% of their mean size), by 0.009 eV or less in HSE06-D3(BJ) and RPBE (under 1%), and by 0.031 eV in rev-vdW-DF2 (3%). In the 38 quickest of 64 cases that were repeated whole, r²SCAN+rVV10's values differed by a median 0.013 eV (1%). But three of those searches ended with another path or site, and had values up to fourfold, or 1.5 eV, apart. RPBE has no dispersion term, so can put a state that dispersion binds, as it does a large adsorbed molecule, far too high. The methods' agreement is therefore also counted without it."], "members": [{"member": "Cl (monomer)", "note": "Its value was withheld."}, {"member": "H (monomer)", "note": "Its own record lists a doubt.", "r²SCAN+rVV10": -1.5, "HSE06-D3(BJ)": -1.48, "rev-vdW-DF2": -1.32, "RPBE": -0.29}, {"member": "OiPr (monomer)", "r²SCAN+rVV10": -1.68, "HSE06-D3(BJ)": -1.7, "rev-vdW-DF2": -1.5, "RPBE": 0.07}], "agreement": {"margin": 0.03, "all methods but RPBE": {"on_each_member's_sign": {"agree": 2, "disagree": 0}, "on_each_pair's_order": {"agree": 1, "disagree": 0}}, "all methods": {"on_each_member's_sign": {"agree": 1, "disagree": 1}, "on_each_pair's_order": {"agree": 0, "disagree": 1}}, "HSE06-D3(BJ) against r²SCAN+rVV10": {"on_each_member's_sign": {"agree": 2, "disagree": 0}, "on_each_pair's_order": {"agree": 1, "disagree": 0}, "mean_difference": 0.0, "mean_absolute_difference_as_percent_of_the_mean_size": 1.3, "mean_absolute_difference_in_changes_between_members_as_percent_of_their_mean_size": 22.2}, "rev-vdW-DF2 against r²SCAN+rVV10": {"on_each_member's_sign": {"agree": 2, "disagree": 0}, "on_each_pair's_order": {"agree": 1, "disagree": 0}, "mean_difference": 0.18, "mean_absolute_difference_as_percent_of_the_mean_size": 11.3, "mean_absolute_difference_in_changes_between_members_as_percent_of_their_mean_size": 0.0}, "RPBE against r²SCAN+rVV10": {"on_each_member's_sign": {"agree": 1, "disagree": 1}, "on_each_pair's_order": {"agree": 0, "disagree": 1}, "mean_difference": 1.48, "mean_absolute_difference_as_percent_of_the_mean_size": 93.1, "mean_absolute_difference_in_changes_between_members_as_percent_of_their_mean_size": 300.0}}}, {"quantity": "the adsorption energy, in eV", "methods_and_checks": ["Plane-wave PAW DFT on slabs in VASP 6.6.1, with no zero-point terms. A learned potential proposed the structures, r²SCAN+rVV10 converged them, and any other method is a single point on those. This sort of step missed our check against measurements. Against 4 measured apparent activation energies, of silanes with silica's OH and of water with Al–CH₃, with zero-point terms added, r²SCAN+rVV10 was off by 0.27 eV on average (31% of their mean size), and too low in 2. On the same structures the error was 0.26 eV (30%) in HSE06-D3(BJ), 0.28 eV (33%) in rev-vdW-DF2, 0.48 eV (56%) in RPBE. Of 5 differences over 0.3 eV between those cases, r²SCAN+rVV10 had the right sign in 3, and was off by 0.45 eV (55%) on average. One reference was measured in supercritical CO₂, and one is our slope through two measured rates. No barrier of a metal precursor, or on a nitride, was checked. As a rough test of energies, one molecule's ligand exchanges in r²SCAN+rVV10 released this share of a whole cycle's measured heat, which includes the film's condensation: 72% for Al₂O₃. These checks, and any counts of repeated searches, are from calculations in our DFT code, another code. On our DFT code's structures for 81 cases, VASP's barriers and energies differed from that code's by a mean 0.016 eV in r²SCAN+rVV10 (1.4% of their mean size), by 0.009 eV or less in HSE06-D3(BJ) and RPBE (under 1%), and by 0.031 eV in rev-vdW-DF2 (3%). In the 38 quickest of 64 cases that were repeated whole, r²SCAN+rVV10's values differed by a median 0.013 eV (1%). But three of those searches ended with another path or site, and had values up to fourfold, or 1.5 eV, apart. RPBE has no dispersion term, so can put a state that dispersion binds, as it does a large adsorbed molecule, far too high. The methods' agreement is therefore also counted without it."], "members": [{"member": "Cl (monomer)", "note": "Its own record lists a doubt.", "r²SCAN+rVV10": -2.05, "HSE06-D3(BJ)": -2.11, "rev-vdW-DF2": -1.84, "RPBE": -0.65}, {"member": "H (monomer)", "note": "Its own record lists a doubt.", "r²SCAN+rVV10": -1.92, "HSE06-D3(BJ)": -1.95, "rev-vdW-DF2": -1.72, "RPBE": -0.73}, {"member": "OiPr (monomer)", "r²SCAN+rVV10": -2.27, "HSE06-D3(BJ)": -2.33, "rev-vdW-DF2": -2.04, "RPBE": -0.58}], "agreement": {"margin": 0.03, "all methods but RPBE": {"on_each_member's_sign": {"agree": 3, "disagree": 0}, "on_each_pair's_order": {"agree": 3, "disagree": 0}}, "all methods": {"on_each_member's_sign": {"agree": 3, "disagree": 0}, "on_each_pair's_order": {"agree": 0, "disagree": 3}}, "HSE06-D3(BJ) against r²SCAN+rVV10": {"on_each_member's_sign": {"agree": 3, "disagree": 0}, "on_each_pair's_order": {"agree": 3, "disagree": 0}, "mean_difference": -0.05, "mean_absolute_difference_as_percent_of_the_mean_size": 2.4, "mean_absolute_difference_in_changes_between_members_as_percent_of_their_mean_size": 8.6}, "rev-vdW-DF2 against r²SCAN+rVV10": {"on_each_member's_sign": {"agree": 3, "disagree": 0}, "on_each_pair's_order": {"agree": 3, "disagree": 0}, "mean_difference": 0.213, "mean_absolute_difference_as_percent_of_the_mean_size": 10.3, "mean_absolute_difference_in_changes_between_members_as_percent_of_their_mean_size": 8.6}, "RPBE against r²SCAN+rVV10": {"on_each_member's_sign": {"agree": 3, "disagree": 0}, "on_each_pair's_order": {"agree": 0, "disagree": 3}, "mean_difference": 1.43, "mean_absolute_difference_as_percent_of_the_mean_size": 68.6, "mean_absolute_difference_in_changes_between_members_as_percent_of_their_mean_size": 142.9}}}, {"quantity": "the reaction energy, in eV", "methods_and_checks": ["Plane-wave PAW DFT on slabs in VASP 6.6.1, with no zero-point terms. A learned potential proposed the structures, r²SCAN+rVV10 converged them, and any other method is a single point on those. This sort of step missed our check against measurements. Against 4 measured apparent activation energies, of silanes with silica's OH and of water with Al–CH₃, with zero-point terms added, r²SCAN+rVV10 was off by 0.27 eV on average (31% of their mean size), and too low in 2. On the same structures the error was 0.26 eV (30%) in HSE06-D3(BJ), 0.28 eV (33%) in rev-vdW-DF2, 0.48 eV (56%) in RPBE. Of 5 differences over 0.3 eV between those cases, r²SCAN+rVV10 had the right sign in 3, and was off by 0.45 eV (55%) on average. One reference was measured in supercritical CO₂, and one is our slope through two measured rates. No barrier of a metal precursor, or on a nitride, was checked. As a rough test of energies, one molecule's ligand exchanges in r²SCAN+rVV10 released this share of a whole cycle's measured heat, which includes the film's condensation: 72% for Al₂O₃. These checks, and any counts of repeated searches, are from calculations in our DFT code, another code. On our DFT code's structures for 81 cases, VASP's barriers and energies differed from that code's by a mean 0.016 eV in r²SCAN+rVV10 (1.4% of their mean size), by 0.009 eV or less in HSE06-D3(BJ) and RPBE (under 1%), and by 0.031 eV in rev-vdW-DF2 (3%). In the 38 quickest of 64 cases that were repeated whole, r²SCAN+rVV10's values differed by a median 0.013 eV (1%). But three of those searches ended with another path or site, and had values up to fourfold, or 1.5 eV, apart. RPBE has no dispersion term, so can put a state that dispersion binds, as it does a large adsorbed molecule, far too high. The methods' agreement is therefore also counted without it."], "members": [{"member": "Cl (monomer)", "note": "Its own record lists a doubt.", "r²SCAN+rVV10": -0.75, "HSE06-D3(BJ)": -0.84, "rev-vdW-DF2": -0.64, "RPBE": 0.11}, {"member": "H (monomer)", "note": "Its own record lists a doubt.", "r²SCAN+rVV10": -2.47, "HSE06-D3(BJ)": -2.45, "rev-vdW-DF2": -2.29, "RPBE": -1.43}, {"member": "OiPr (monomer)", "r²SCAN+rVV10": -1.1, "HSE06-D3(BJ)": -1.25, "rev-vdW-DF2": -0.96, "RPBE": -0.31}], "agreement": {"margin": 0.03, "all methods but RPBE": {"on_each_member's_sign": {"agree": 3, "disagree": 0}, "on_each_pair's_order": {"agree": 3, "disagree": 0}}, "all methods": {"on_each_member's_sign": {"agree": 2, "disagree": 1}, "on_each_pair's_order": {"agree": 3, "disagree": 0}}, "HSE06-D3(BJ) against r²SCAN+rVV10": {"on_each_member's_sign": {"agree": 3, "disagree": 0}, "on_each_pair's_order": {"agree": 3, "disagree": 0}, "mean_difference": -0.0733, "mean_absolute_difference_as_percent_of_the_mean_size": 6.0, "mean_absolute_difference_in_changes_between_members_as_percent_of_their_mean_size": 9.9}, "rev-vdW-DF2 against r²SCAN+rVV10": {"on_each_member's_sign": {"agree": 3, "disagree": 0}, "on_each_pair's_order": {"agree": 3, "disagree": 0}, "mean_difference": 0.143, "mean_absolute_difference_as_percent_of_the_mean_size": 10.0, "mean_absolute_difference_in_changes_between_members_as_percent_of_their_mean_size": 4.1}, "RPBE against r²SCAN+rVV10": {"on_each_member's_sign": {"agree": 2, "disagree": 1}, "on_each_pair's_order": {"agree": 3, "disagree": 0}, "mean_difference": 0.897, "mean_absolute_difference_as_percent_of_the_mean_size": 62.3, "mean_absolute_difference_in_changes_between_members_as_percent_of_their_mean_size": 14.5}}}]}